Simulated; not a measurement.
{"title": "The resistivity that dilute C adds to Al3Y", "method": "Plane-wave PAW DFT in our DFT code, at 570 eV with a Fermi–Dirac smearing of 0.1 eV. In a small cell of 72 sites, r²SCAN relaxed each defect from one or more shaken starts with no symmetry, and the lowest end was searched for lower electronic and magnetic states in each functional but LAK, which is run without spin, and only where r²SCAN finds no moment. A moment that gains under 0.01 eV is dropped. That form, and up to two within 0.2 eV of it, were then relaxed with their symmetry held in a large cell of 288 sites at the crystal's own lattice, which chose between them. The resistivity is that of a lone defect in the infinite metal, to all orders in the large cell's self-consistent potential (on 3×3×3 k-points), and is averaged over its equivalent sites and orientations. One at.% is one defect for each 100 of the crystal's atoms. PBEsol, RPBE and LAK take the same structure, scaled to their own volume of the crystal. It's the cold, dilute limit, with no phonons, clusters or Kondo effect, and with no spin–orbit coupling unless that is named.", "our tests": "In our r²SCAN tests on about ten symmetric defects in six good metals, a denser mesh or a smearing of 0.04 eV changed the resistivity by at most 2%, and a cell of half the size by at most 4% (or 5% for one very weak scatterer). On 28 impurities' places, about twice as many fresh starts of the same kinds found nothing lower by more than about 0.01 eV, but other kinds of start often did. The functionals' spread is no bound on the error. Every guest between the sites also had a separate search, which began with it in a host atom's place. That found a lower form for about one in twelve, all in compounds, and their records give that form or tell of it. About half of all the guests between the sites also had a wider search in VASP, which led to a form lower than ours for about 4% of them, so some of the rest probably have one too. Where H, B, C, N, O, F, P, S, Cl or Ar stands for a host atom, it was also searched from farther off that site. That found a lower form or pair at about one site in five, as their records say. Other guests had that search only in a few roomy hosts. About 600 of the searched sites also had a wider search in VASP, which led to a still lower form or pair at about 4% of them, so some of the rest probably have one too.", "lab check": "This method passed its lab check on elemental metals. The main method differed from the measured residual resistivities of 67 solutes and vacancies, in 12 elemental metals, by 30% on average, where our limit for passing is 35%. The 6 vacancies were off by a factor of 1.6 on average (5 too high), and the 12 solutes in cobalt by a factor of 1.6 on average (11 too low). The worst was a magnetic solute, too low by a factor of 4.9 in r²SCAN, but within a quarter in three other functionals. The main method differed from 6 less certain values, among them Ru's only two, by a factor of 2.3 on average. We found no measurement for Rh, Ir or a compound.", "host": {"formula": "Al3Y", "structure": "D019", "space group": "P6_3/mmc (194)", "a, b and c in r²SCAN, Å": [6.298, 6.298, 4.569]}, "defects": [{"defect": "C between the sites", "the added resistivity in the dilute limit, in µΩ·cm per at.%, as a mean over directions": {"r²SCAN": 29.5, "PBEsol": 29.1, "RPBE": 30.2, "LAK": 28.7}, "the methods' range, as % of their mean": 5, "that resistivity along each axis, in r²SCAN": {"a": 39.1, "c": 10.4}, "that resistivity from the small cell, in r²SCAN": {"relaxed": 30.5}, "the relaxed defect, in r²SCAN": {"nearest atoms' distances from it, Å (and those of their sites in the perfect crystal)": ["3 Al at 2.02 (2.05)", "2 Y at 2.35 (2.28)"], "largest move of a host atom, Å": 0.07, "swelling of the crystal at a fixed number of sites, Å³, from the stress": 5.1, "Bader charge, e": -2.69, "host atoms' median Bader charges, e": {"Y": 1.43, "Al": -0.48}}, "search": {"starts": 7, "of which ended in this form": 3, "next lowest ends, in r²SCAN": [{"eV higher, in the small cell": 0.65, "nearest atoms": {"Al": 4, "Y": 2}, "shortest distance, Å": 2.11}, {"eV higher, in the small cell": 1.31, "nearest atoms": {"Al": 6}, "shortest distance, Å": 2.04}, {"eV higher, in the small cell": 1.32, "nearest atoms": {"Al": 5}, "shortest distance, Å": 1.92}]}}, {"defect": "C beside a vacancy on the Y site", "the added resistivity in the dilute limit, in µΩ·cm per at.%, as a mean over directions": {"r²SCAN": 51.0, "PBEsol": 51.8, "RPBE": 50.5, "LAK": 49.6}, "the methods' range, as % of their mean": 4, "that resistivity along each axis, in r²SCAN": {"a": 66.4, "c": 20.1}, "that resistivity from the small cell, in r²SCAN": {"relaxed": 50.7, "with the host's atoms left on their sites": 53.6}, "the relaxed defect, in r²SCAN": {"nearest atoms' distances from it, Å (and those of their sites in the perfect crystal)": ["3 Al at 1.95 (2.06)", "1 Y at 2.32 (2.24)"], "largest move of a host atom, Å": 0.22, "distance from the site's middle, Å": 2.33, "swelling of the crystal at a fixed number of sites, Å³, from the stress": -3.5, "Bader charge, e": -2.62, "host atoms' median Bader charges, e": {"Y": 1.43, "Al": -0.48}}, "search": {"starts": 10, "of which ended in this form": 1, "next lowest ends, in r²SCAN": [{"eV higher, in the large cell": 0.03, "nearest atoms": {"Al": 4, "Y": 1}, "shortest distance, Å": 2.03}, {"eV higher, in the small cell": 0.48, "nearest atoms": {"Al": 5}, "shortest distance, Å": 2.08}, {"eV higher, in the small cell": 0.59, "nearest atoms": {"Al": 5}, "shortest distance, Å": 2.09}]}, "doubts": ["Some of these results are doubtful; see the notes after them."], "notes_on_the_results": {"doubts": ["In r²SCAN it lies 0.6 eV above two separate defects, C between the sites and a vacancy on the Y site, so it's probably only metastable against parting into those.", "Another form lies within 0.04 eV, and may be the real one."]}}, {"defect": "C beside a vacancy on the Al site", "the added resistivity in the dilute limit, in µΩ·cm per at.%, as a mean over directions": {"r²SCAN": 34.7, "PBEsol": 33.6, "RPBE": 34.8, "LAK": 34.8}, "the methods' range, as % of their mean": 3, "that resistivity along each axis, in r²SCAN": {"a": 42.1, "c": 19.9}, "that resistivity from the small cell, in r²SCAN": {"relaxed": 34.7, "with the host's atoms left on their sites": 34.3}, "the relaxed defect, in r²SCAN": {"nearest atoms' distances from it, Å (and those of their sites in the perfect crystal)": ["2 Al at 1.99 (1.87)", "2 Al at 2.09 (2.20)", "1 Al at 2.46 (2.50)"], "largest move of a host atom, Å": 0.13, "distance from the site's middle, Å": 1.43, "swelling of the crystal at a fixed number of sites, Å³, from the stress": -5.8, "Bader charge, e": -3.26, "host atoms' median Bader charges, e": {"Y": 1.43, "Al": -0.48}}, "search": {"starts": 6, "of which ended in this form": 2, "next lowest ends, in r²SCAN": [{"eV higher, in the large cell": 0.0, "nearest atoms": {"Al": 4}, "shortest distance, Å": 2.04}, {"eV higher, in the large cell": 0.13, "nearest atoms": {"Al": 4, "Y": 1}, "shortest distance, Å": 2.05}]}, "doubts": ["Some of these results are doubtful; see the notes after them."], "notes_on_the_results": {"doubts": ["In r²SCAN it lies 0.2 eV above two separate defects, C between the sites and a vacancy on the Al site, so it's probably only metastable against parting into those.", "Another form lies within 0.04 eV, and may be the real one."]}}], "where it sits": {"about": "Each place's energy over the lowest one's, in eV, with any host atom that it replaces returned to the crystal. Vibrations are left out, and this doesn't say how much dissolves. The energies depend on the host's chemical potentials, and are given at the two outer bounds, where one of its own point defects costs nothing. A compound that forms a second phase first can stop an eV or more short of either. A functional is left out if those defects lack it, or if in it they would form by themselves. A place that is lowest at both bounds is lowest at any composition, and otherwise these don't settle it.", "at the bound that is rich in Al": {"between the sites": {"r²SCAN": 0.0, "PBEsol": 0.0, "RPBE": 0.0}, "beside a vacancy on the Y site": {"r²SCAN": 1.13, "PBEsol": 1.44, "RPBE": 1.12}, "beside a vacancy on the Al site": {"r²SCAN": 2.25, "PBEsol": 2.15, "RPBE": 2.07}}, "at the bound that is rich in Y": {"between the sites": {"r²SCAN": 0.0, "PBEsol": 0.0, "RPBE": 0.0}, "beside a vacancy on the Y site": {"r²SCAN": 4.67, "PBEsol": 4.49, "RPBE": 4.19}, "beside a vacancy on the Al site": {"r²SCAN": 1.07, "PBEsol": 1.13, "RPBE": 1.04}}, "halfway between those": {"between the sites": {"r²SCAN": 0.0, "PBEsol": 0.0, "RPBE": 0.0}, "beside a vacancy on the Y site": {"r²SCAN": 2.9, "PBEsol": 2.96, "RPBE": 2.66}, "beside a vacancy on the Al site": {"r²SCAN": 1.66, "PBEsol": 1.64, "RPBE": 1.55}}}, "series": ["The resistivity of C between the sites in conductors for wiring", "The resistivity of foreign atoms between the sites of Al3Y", "The resistivity of C in place of an atom in conductors for wiring", "The resistivity of foreign atoms on the Y site of Al3Y", "The resistivity of foreign atoms on the Al site of Al3Y"], "structures, in r²SCAN": {"crystal": {"primitive vectors, Å": [[0.0, 0.0, 4.5685], [6.2984, 0.0, 0.0], [-3.1492, 5.4545, 0.0]], "atoms, Å": ["Y 0 3.6364 1.1421", "Y 3.1492 1.8182 3.4264", "Al 0 1.5817 3.4264", "Al 1.7794 4.6637 3.4264", "Al -1.7794 4.6637 3.4264", "Al 3.1492 3.8728 1.1421", "Al 1.3698 0.7909 1.1421", "Al 4.9286 0.7909 1.1421"], "supercell, in primitive vectors": [[4, 0, 0], [0, 3, 0], [0, 0, 3]]}, "C between the sites": {"place in the crystal, Å": [3.149, 1.818, 1.142], "nearest atoms, from there": ["C 0 0 0", "Al 0 2.02 0", "Al -1.749 -1.01 0", "Al 1.749 -1.01 0", "Y 0 0 2.352", "Y 0 0 -2.352", "Y -3.2 1.847 0", "Y 0 -3.695 0", "Y 3.2 1.847 0", "Al -3.159 -0.232 2.299", "Al -1.378 2.852 2.299", "Al 1.781 -2.62 2.299", "Al -1.781 -2.62 2.299", "Al 3.159 -0.232 2.299", "Al 1.378 2.852 2.299", "Al -3.159 -0.232 -2.299", "Al -1.378 2.852 -2.299", "Al 1.781 -2.62 -2.299", "Al -1.781 -2.62 -2.299", "Al 3.159 -0.232 -2.299", "Al 1.378 2.852 -2.299", "Al -1.393 4.404 0", "Al 3.117 -3.408 0", "Al 4.51 -0.995 0", "Al 1.393 4.404 0", "Al -4.51 -0.995 0", "Al -3.117 -3.408 0"]}, "C beside a vacancy on the Y site": {"place in the crystal, Å": [0.0, 3.636, 1.142], "nearest atoms, from there": ["C 0 0 -2.328", "Al 0 -1.845 2.22", "Al 1.597 0.922 2.22", "Al -1.597 0.922 2.22", "Al 0 -1.943 -2.176", "Al 1.682 0.971 -2.176", "Al -1.682 0.971 -2.176", "Al 3.064 0.162 0.028", "Al 1.392 -2.735 0.028", "Al -1.672 2.573 0.028", "Al 1.672 2.573 0.028", "Al -3.064 0.162 0.028", "Al -1.392 -2.735 0.028", "Y 3.186 -1.84 2.325", "Y 0 3.679 2.325", "Y -3.186 -1.84 2.325", "Y 3.226 -1.862 -2.311", "Y 0 3.725 -2.311", "Y -3.226 -1.862 -2.311", "Y 0 0 -4.644", "Y 0 0 4.653"]}, "C beside a vacancy on the Al site": {"place in the crystal, Å": [0.0, 1.582, 3.426], "nearest atoms, from there": ["C 0 -0.994 -1.034", "Al 1.325 -2.262 -0.028", "Al -1.325 -2.262 -0.028", "Al 1.362 -0.759 2.312", "Al -1.362 -0.759 2.312", "Al 1.468 -0.792 -2.368", "Al -1.468 -0.792 -2.368", "Y 0 1.966 -2.2", "Y 0 2.055 2.267", "Y 3.156 0.244 0.01", "Y -3.156 0.244 0.01", "Al 1.788 3.088 0.011", "Al -1.788 3.088 0.011", "Al 0 -3.135 -2.248", "Al 0 -3.16 2.285", "Al 3.136 2.278 -2.274", "Al -3.136 2.278 -2.274", "Al 3.143 2.283 2.29", "Al -3.143 2.283 2.29", "Al 0 0.024 4.578", "Al 0 0.027 -4.6", "Y 3.13 -3.372 2.237", "Y -3.13 -3.372 2.237", "Y 3.158 -3.419 -2.268", "Y -3.158 -3.419 -2.268", "Y 0 -5.2 -0.011"]}}, "run_times": ["r²SCAN relaxation of the perfect crystal in our DFT code (8 atoms): 15 s on 8 vCPUs (AMD EPYC).", "r²SCAN relaxations from several starts, without symmetry, in our DFT code, 3 runs (72 to 73 atoms): 1,209 to 3,753 s each on 16 vCPUs (AMD EPYC, Intel Xeon).", "r²SCAN search for lower electronic states in our DFT code, 3 runs (72 to 73 atoms): 316 to 360 s each on 16 vCPUs (AMD EPYC, Intel Xeon, Intel Xeon 6975P-C).", "PBEsol stresses of the perfect crystal, for its volume, in our DFT code (8 atoms): 25 s on 8 vCPUs (AMD EPYC).", "PBEsol search for lower electronic states in our DFT code, 3 runs (72 to 73 atoms): 118 to 154 s each on 16 vCPUs (AMD EPYC, Intel Xeon, Intel Xeon 6975P-C).", "RPBE stresses of the perfect crystal, for its volume, in our DFT code (8 atoms): 26 s on 8 vCPUs (AMD EPYC).", "RPBE search for lower electronic states in our DFT code, 3 runs (72 to 73 atoms): 87 to 379 s each on 16 vCPUs (AMD EPYC, Intel Xeon, Intel Xeon Platinum 8488C).", "r²SCAN relaxation in our DFT code, 6 runs (288 to 289 atoms): 301 to 852 s each on 16 vCPUs (AMD EPYC 9755, AMD EPYC 9R45, Intel Xeon, Intel Xeon 6975P-C).", "r²SCAN residual resistivity in our DFT code, in which at least one calculation stopped for want of memory, 3 runs: 311 to 1,574 s each on 16 vCPUs (AMD EPYC, Intel Xeon).", "r²SCAN residual resistivity in our DFT code, 3 runs (288 to 289 atoms): 36 to 47 s each on one H100.", "PBEsol residual resistivity in our DFT code, in which at least one calculation stopped for want of memory, 3 runs: 312 to 447 s each on 16 vCPUs (Intel Xeon, Intel Xeon 6975P-C).", "PBEsol residual resistivity in our DFT code, 3 runs (288 to 289 atoms): 32 to 41 s each on one H100.", "RPBE residual resistivity in our DFT code, in which at least one calculation stopped for want of memory, 3 runs: 387 to 1,151 s each on 16 vCPUs (AMD EPYC 9755, Intel Xeon 6975P-C, Intel Xeon Platinum 8488C).", "RPBE residual resistivity in our DFT code, 3 runs (288 to 289 atoms): 30 to 45 s each on one H100.", "LAK stresses of the perfect crystal, for its volume, in our DFT code (8 atoms): 49 s on 8 vCPUs (Intel Xeon).", "LAK residual resistivity in our DFT code, in which at least one calculation stopped for want of memory, 3 runs: 96 to 160 s each on 16 vCPUs (AMD EPYC, Intel Xeon 6975P-C).", "LAK residual resistivity in our DFT code, 3 runs (288 to 289 atoms): 44 to 52 s each on one H100.", "r²SCAN residual resistivity in our DFT code, 5 runs (72 to 73 atoms): 138 to 338 s each on 16 vCPUs (AMD EPYC, AMD EPYC 9755, Intel Xeon, Intel Xeon 6975P-C, Intel Xeon Platinum 8259CL).", "r²SCAN single point on the perfect supercell in our DFT code, 2 runs (72 to 288 atoms): 18 to 87 s each on 16 vCPUs (AMD EPYC).", "PBEsol single point on the perfect supercell in our DFT code (288 atoms): 58 s on 16 vCPUs (AMD EPYC).", "RPBE single point on the perfect supercell in our DFT code (288 atoms): 57 s on 16 vCPUs (AMD EPYC).", "r²SCAN stresses of the perfect crystal, for its volume, in our DFT code (8 atoms): 35 s on 8 vCPUs (AMD EPYC)."]}